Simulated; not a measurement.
{"formula": "AgBiNiF6", "space_group": "P-31c", "property": "magnetic ordering temperature, exchange couplings and magnons", "method": {"name": "r²SCAN+U (U = 2.4 eV on Ni) fit to collinear orders' energies, with a classical Monte Carlo", "program": "The DFT code and UppASD 6.0.2", "known_error": "On oxides and fluorides with a U it was mostly too low, and came within a quarter of the measured ordering temperature for 7 of 9 in our first test but only 1 of 11 in a second, where it gave 0.1 to 2 times the measured one, and it was far too high for a ferromagnetic iodide."}, "notes": ["These values belong to the calculated collinear order, which may well not be the real one, and another order would have others.", "The couplings are from the energies of collinear orders, with the relaxed crystal held. 11 runs were made, in cells of up to 36 atoms. The k-meshes have 16 to 48 points.", "The model leaves out anisotropy, which can hold a collinear order against a small gain.", "The Curie–Weiss temperature is much rougher than an ordering temperature, and can have the wrong sign where couplings compete.", "A coupling's neighbours are the number of such pairs that an atom of its first site has, on average.", "With the same couplings, quantum spins S would have mean-field and Curie–Weiss temperatures (S + 1)/S times as large as these classical ones.", "With a U the couplings and magnons may still be too strong. Classical spins order too low, which can hide that in the temperature.", "The values leave out spin–orbit coupling.", "The remaining notes are on the crystal's structure and ground state.", "In our tests on five chlorides and bromides, the gap in r²SCAN with a U was up to 1.5 eV too narrow. We have tested no fluoride, whose gap may be several eV too narrow.", "With spin–orbit coupling a gap in r²SCAN+U is usually too narrow, so it needn't be nearer the real one than the gap without.", "r²SCAN+U can choose the wrong magnetic order, or give one to a crystal that really has none."], "caution": "Some of these results are doubtful; see the notes after them.", "structure": {"cell": {"a": 5.795, "c": 9.372}, "sites": [["Ag", "2b", 0, 0, 0], ["Bi", "2c", "1/3", "2/3", 0.25], ["Ni", "2d", "2/3", "1/3", 0.25], ["F", "12i", 0.0341, 0.381, 0.634]], "relaxed_in": "r²SCAN+U (U = 2.4 eV on Ni)", "starting_structure": "a calculated one from the Alexandria database"}, "values": {"neel_temperature_K": null, "mean_field_temperature_K": null, "curie_weiss_temperature_K": -1.5, "model_keeps_the_order": false, "magnon_bandwidth_meV": null, "mean_spins_with_what_they_induce_μB": {"Ni": 2.0}, "chief_couplings": [{"pair": "Ni–Ni", "distance_Å": 5.76, "neighbours": 6, "spins": "opposed", "J_meV": -0.04}, {"pair": "Ni–Ni", "distance_Å": 5.79, "neighbours": 6, "spins": "parallel", "J_meV": -0.03}, {"pair": "Ni–Ni", "distance_Å": 8.17, "neighbours": 6, "spins": "opposed", "J_meV": 0.0}]}, "ground_state": {"method": "r²SCAN+U", "program": "dft", "energy_above_hull_meV_per_atom": 99, "magnetic_order": "antiferromagnetic", "kind_of_order_is_decided_in_this_method": false}, "notes_on_the_results": {"notes": ["They are fitted to E = −Σ J e·e over pairs of unit vectors, so a positive J favours parallel spins. There are 4 couplings, out to 9.4 Å, which take in those of longer bonds. Of the couplings, 1 is too small to tell from none, and taken as none. The fit misses the energies by 0.00 meV per spin, where those energies span 0.27 meV per spin.", "All of one atom's couplings add up to: Ni +0.08 meV. In such a sum each counts as positive where it favours this order. In the model, parallel spins lie 0.23 meV per spin above this order, with the structure held.", "Cooled in UppASD, the model ends in a spiral or canted state, 0.04 meV per spin below this order. That gain is 48.5% of the cooled state's energy. In that state the Ni–Ni pairs at 5.76 Å that are opposed in this order have a mean cosine of −0.44, and the Ni–Ni pairs at 5.79 Å that are parallel in this order have a mean cosine of −0.21.", "In a classical Monte Carlo (UppASD) the cooled state orders at 0.22 K, against 0.59 K in mean field. Since that state isn't the collinear order that was calculated, neither of its temperatures is given as a value.", "The remaining notes are on the crystal's structure and ground state.", "The magnetic order is undecided, since the lowest states are too close to rank with confidence.", "The gap depends on the order: in r²SCAN+U and on the same k-points, another state, with a net moment of 2.0 μB per formula unit, has a gap that is 0.06 eV narrower."]}, "run_times": {"this_property": ["r²SCAN+U single point, 2 runs (18 atoms, 48 k-points, spin-polarised): 16 to 22 s each on 4 vCPUs (AMD EPYC).", "r²SCAN+U single point, 9 runs (36 atoms, spin-polarised): from 11 s to 22 s (both of those: 16 k-points) on 16 vCPUs (AMD EPYC), summing to 2.6 min.", "UppASD, classical Heisenberg Monte Carlo temperature scan with the model's ground state (2 spins and 18 couplings per cell, supercells of some thousands of spins): 86 s on 16 vCPUs (AMD EPYC).", "Together these used 67 vCPU-minutes."]}}